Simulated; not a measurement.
{"formula": "Sr2H3B5O11", "space_group": "C2", "property": "relaxed structure and formation energy", "method": {"name": "r²SCAN", "program": "dft", "known_error": "On oxides and halides in our tests, it missed measured formation enthalpies by 0.07 eV per atom and volumes by 1% on average. Its competing phases and elements may have used one too. Put on one zero, their energies agreed within 0.13 meV per atom in nine of ten, but about one magnetic run in fifty ended in another state."}, "notes": ["The hull is built from a list of measured and predicted phases of these elements, in the same method. Most of those were relaxed by a learned potential and then loosely by DFT, which in a few left the potential's cell as it was.", "A label such as H1 counts that element's sites, in the structure's order.", "The gap in r²SCAN is typically 20 to 30% too narrow, by our tests."], "values": {"formation_energy_eV_per_atom": -2.513, "energy_above_hull_meV_per_atom": 0, "cohesive_energy_eV_per_atom": 5.98, "band_gap_eV": 6.18, "gap_is_direct": false, "least_direct_gap_eV": 6.29, "density_g_per_cm3": 3.27, "volume_Å3_per_atom": 9.86, "magnetic_order": "none", "dimensions_of_bonding": 3, "is_polar": true, "nearest_neighbours_Å": {"H–O": 0.97, "B–O": 1.37, "Sr–O": 2.57}, "neighbours": {"Sr": "9 O at 2.57 to 2.89 Å", "H1": "2 O at 1.21 Å (179° apart)", "H2": "1 O at 0.97 Å, facing 1 O at 2.20 Å (O–H···O 149°)", "B1 and B2": "4 O at 1.45 to 1.51 Å", "B3": "3 O at 1.37 Å", "O1, O2 and O5": "2 B at 1.37 to 1.51 Å (118 to 129° apart) and 2 Sr at 2.64 to 2.89 Å", "O3": "2 H at 0.97 and 1.21 Å (106° apart) and 2 Sr at 2.57 and 2.59 Å (Sr–O–Sr 105°)", "O4 and O6": "2 B at 1.37 to 1.50 Å (119 to 122° apart) and 1 Sr at 2.57 to 2.60 Å"}, "shortest_distances_of_other_pairs_Å": {"Sr–B": 2.91}, "lowest_mixture_of_other_formulas": [{"formula": "Sr2B5O9(OH)", "space_group": "P2_1/c", "share_of_atoms": 0.429, "formation_energy_eV_per_atom": -2.747, "structure_is_from": "the Materials Project"}, {"formula": "SrB3O4(OH)3", "space_group": "P2_1/c", "share_of_atoms": 0.333, "formation_energy_eV_per_atom": -2.289, "structure_is_by_analogy": true}, {"formula": "SrB2O3(OH)2", "space_group": "P2/c", "share_of_atoms": 0.238, "formation_energy_eV_per_atom": -2.378, "structure_is_by_analogy": true}], "energy_above_that_mixture_meV_per_atom": -7}, "measured": ["Measured at an unlisted temperature: a = 10.234 Å, b = 8.024 Å, c = 6.390 Å and β = 127.88° (Zhang et al., Physical Chemistry Chemical Physics, 2015; COD 7219903). The relaxed volume is the same. In the measured cell, the relaxed fractional coordinates put every atom but H within 0.04 Å of its measured place, and every H within 0.33 Å. A measured place of H is often rough, above all where it was found with X-rays, which hardly see H and put it too near the atom that it is bonded to.", "Measured: volume 9.86 Å³/atom (296 K, diffraction)."], "structure": {"cell": {"a": 10.231, "b": 8.017, "c": 6.384, "beta": 127.71}, "sites": [["Sr", "4c", 0.2033, 0, 0.9139], ["H", "2a", 0, 0.7256, 0], ["H", "4c", -0.0151, 0.6922, 0.7147], ["B", "2b", 0, 0.3839, 0.5], ["B", "4c", 0.0736, 0.2167, 0.2546], ["B", "4c", 0.2327, 0.4688, 0.4922], ["O", "2a", 0, 0.1391, 0], ["O", "4c", 0.0527, 0.2915, 0.7358], ["O", "4c", 0.0679, 0.7246, 0.8969], ["O", "4c", 0.1435, 0.4935, 0.5838], ["O", "4c", 0.1455, 0.0754, 0.4518], ["O", "4c", 0.2012, 0.3399, 0.3257]], "relaxed_in": "r²SCAN", "before_relaxation": {"source": "a measured one from the Crystallography Open Database", "space_group": "C2", "cell": {"a": 10.234, "b": 8.024, "c": 6.39, "beta": 127.88}, "sites": [["Sr", "4c", 0.2045, 0, 0.9147], ["H", "2a", 0, 0.7264, 0], ["H", "4c", 0.0065, 0.6599, 0.7546], ["B", "2b", 0, 0.3803, 0.5], ["B", "4c", 0.0743, 0.2164, 0.2547], ["B", "4c", 0.233, 0.4687, 0.4924], ["O", "2a", 0, 0.1365, 0], ["O", "4c", 0.0533, 0.2885, 0.7361], ["O", "4c", 0.0672, 0.7267, 0.8916], ["O", "4c", 0.1443, 0.4916, 0.585], ["O", "4c", 0.1467, 0.0744, 0.4528], ["O", "4c", 0.2003, 0.3388, 0.3241]]}}, "notes_on_the_results": {"notes": ["DFT reaches this structure both by itself and after a learned potential has taken the relaxation's first steps. No distortion of lower symmetry was looked for, except any that an order of spins or orbitals brings, so the crystal may be unstable against one.", "Through its 9 O, Sr shares a face with 1 B, edges with 3 Sr and 2 B, and corners with 1 Sr and 7 B. Through its 4 O, B1 shares edges with 2 Sr, and corners with 2 Sr and 4 B (B–O–B 118 to 122°). Through its 4 O, B2 shares a face with 1 Sr, and corners with 4 Sr and 4 B (B–O–B 118 to 129°). Through its 3 O, B3 shares an edge with 1 Sr, and corners with 2 Sr and 3 B (B–O–B 119 to 126°).", "The formation energy is relative to fcc Sr (ferromagnetic in r²SCAN, unlike the real metal; the moments lower that metal by about 8 meV per Sr atom), H₂ molecules, α-rhombohedral B and O₂ molecules.", "Another structure of this formula, one from the Materials Project in space group P1, lies 4 meV per atom above the crystal, which counts as a tie, and has nearly the same volume.", "The relaxed crystal is itself among the listed phases, and the Materials Project or the COD lists a sample in its space group.", "No moments survive from a start with parallel spins.", "The band gap is indirect, from a point near k = (0.13, 0, −0.38) to Γ. The least direct gap lies at Γ. Here k is in the reciprocal axes of the conventional cell."]}, "run_times": {"relaxation_and_ground_state": ["The learned potential PET-MAD, first guess at the structure, which DFT may not use (21 atoms): 11 s on 4 vCPUs (Intel Xeon).", "r²SCAN single point, 2 runs (21 atoms, 45 k-points, spin-polarised): 20 to 21 s each on 4 vCPUs (AMD EPYC).", "r²SCAN single point (21 atoms, 192 k-points): 12 s on 16 vCPUs (AMD EPYC).", "r²SCAN relaxation (21 atoms, 45 k-points, 5 steps): 11 s on 16 vCPUs (AMD EPYC).", "r²SCAN relaxation (21 atoms, 3×3×3 k-mesh, 6 steps): 15 s on 4 vCPUs (AMD EPYC).", "r²SCAN single point with band energies (21 atoms, 45 k-points, bands at 91 k-points): 11 s on 16 vCPUs (AMD EPYC).", "r²SCAN single point with band energies, 2 runs (21 atoms, 45 k-points): 14 s (bands at 15 k-points) and 15 s (bands at 16 k-points) on 4 vCPUs (AMD EPYC).", "Together these used 15 vCPU-minutes."]}}